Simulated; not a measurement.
{"formula": "MgIr2Zn", "space_group": "C2/m", "property": "electric field gradients and quadrupole couplings", "method": {"name": "r²SCAN", "program": "dft", "known_error": "These runs use's own PAW data, which differ from the ground state's."}, "notes": ["The gradients are for atoms at rest. Vzz is the tensor's principal value of largest size. A coupling is the size of eQVzz/h, for the isotope's tabulated quadrupole moment Q (Stone, IAEA, INDC(NDS)-0833, 2021).", "Spin–orbit coupling is left out, which can move the gradients at and beside Ir. In our tests it moved some heavy elements' by next to nothing, and Bi's in Bi₂Se₃ by over half."], "caution": "Some of these results are doubtful; see the notes after them.", "values": {"sites": {"Mg": {"Vzz_1e21_V_per_m2": -2.57, "asymmetry": 0.1, "isotope": "25Mg", "quadrupole_coupling_size_MHz": 12.4, "highest_NQR_line_MHz": 3.71}, "Ir": {"Vzz_1e21_V_per_m2": 5.52, "asymmetry": 0.13, "Vzz_axis": "at 38° to its shortest bond (to Zn)", "isotope": "191Ir", "quadrupole_coupling_size_MHz": 109, "highest_NQR_line_MHz": 54.6}, "Zn": {"Vzz_1e21_V_per_m2": -7.74, "asymmetry": 0.06, "isotope": "67Zn", "quadrupole_coupling_size_MHz": 22.8, "highest_NQR_line_MHz": 6.84}}}, "structure": {"cell": {"a": 8.621, "b": 2.814, "c": 4.862, "beta": 101.18}, "sites": [["Mg", "2a", 0, 0, 0], ["Ir", "4i", 0.2459, 0, 0.736], ["Zn", "2d", 0, 0.5, 0.5]], "relaxed_in": "r²SCAN", "starting_structure": "a calculated one from the Alexandria database"}, "ground_state": {"method": "r²SCAN", "program": "dft", "energy_above_hull_meV_per_atom": 92, "magnetic_order": "none"}, "notes_on_the_results": {"notes": ["By Löwdin's projections in the DFT code, Ir's d orbitals hold 8.32 electrons, and dxy + dx²−y² − (dxz + dyz)/2 − dz² is −0.54, with z along the axis of Vzz. These counts move charge from anions to cations, so they compare only between sites with like neighbours, and to about 0.03 electron. A positive imbalance makes Vzz more positive, but uneven p orbitals, which aren't counted, often outweigh it.", "The gradient at Ir is less sure than the known error says.", "At Mg and Zn, a coarser mesh of k-points may change the gradient by up to a quarter, or by 0.04 × 10²¹ V/m² where it is small."]}, "run_times": {"this_property": ["r²SCAN single point with electric field gradients (4 atoms, 18,000 k-points): 52 s on 16 vCPUs (Intel Xeon).", "r²SCAN single point with electric field gradients on a coarser k-mesh as a check (4 atoms, 7,776 k-points): 1.8 min on 4 vCPUs (Intel Xeon).", "r²SCAN single point (4 atoms, 3,960 k-points): 20 s on 16 vCPUs (AMD EPYC).", "Together these used 26 vCPU-minutes."]}}